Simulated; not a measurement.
{"formula": "LuCuGa2", "space_group": "Cmcm", "property": "Bader charges", "method": {"name": "r²SCAN, with Bader's analysis of the density", "program": "our DFT code", "known_error": "In our tests on over 100 crystals, our DFT code's and VASP's mean charges of an element differed by 0.01 e in the median, and by about 0.3 e at most, in perchlorates, where our DFT code's match a calculation with all the electrons."}, "notes": ["A Bader charge is not an oxidation state: in a salt it's usually smaller, and in an alloy it also counts how the atoms share the space.", "Our own script averages the atoms' charges, and gives any maximum of the density on a bond between two like atoms of a non-metal or metalloid to those atoms.", "Electrons between the atoms, as in an electride, count as an atom's unless the density has a maximum there."], "structure": {"cell": {"a": 4.192, "b": 9.896, "c": 6.47}, "sites": [["Lu", "4c", 0, 0.0842, 0.25], ["Cu", "4c", 0, 0.7953, 0.25], ["Ga", "8f", 0, 0.3717, 0.0518]], "relaxed_in": "r²SCAN", "starting_structure": "a calculated one from the Open Quantum Materials Database"}, "values": {"mean_charges_e": {"Lu": 1.56, "Cu": -0.64, "Ga": -0.46}, "mean_basin_volumes_Å3": {"Lu": 14.9, "Cu": 15.8, "Ga": 18.2}}, "ground_state": {"method": "r²SCAN", "program": "our DFT code", "energy_above_hull_meV_per_atom": 5, "magnetic_order": "none"}, "run_times": {"this_property": ["Our DFT code, r²SCAN single point with Bader charges (8 atoms, 648 k-points): 73 s on 4 vCPUs (Intel Xeon)."]}}